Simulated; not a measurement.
{"formula": "RhPt2Cu", "space_group": "P4/mmm", "property": "relaxed structure and formation energy", "method": {"name": "r²SCAN", "program": "dft", "known_error": "On alloys and other crystals with few anions or none in our tests, it missed measured formation enthalpies by 0.05 eV per atom and volumes by 1.5% on average. Its competing phases and elements may have used any of our builds. Put on one zero, their energies agreed within 0.13 meV per atom in nine of ten, but about one magnetic run in fifty ended in another state."}, "notes": ["A learned potential took the relaxation's first steps, and DFT finished it. No distortion of lower symmetry was looked for, except any that an order of spins or orbitals brings, so the crystal may be unstable against one.", "The values with spin–orbit coupling rest on a further run, with no atom moved. All the others leave it out.", "The hull is built from a list of measured and predicted phases of these elements, in the same method. Most of those were relaxed by a learned potential and then loosely by DFT, which in a few left the potential's cell as it was.", "In our tests the cohesive energies of 22 transition metals missed by 0.4 eV per atom on average, and a compound carries its elements' errors in proportion.", "The states at the Fermi level are averaged over about 0.1 eV.", "The formation energy is relative to fcc Rh, fcc Pt and fcc Cu."], "structure": {"cell": {"a": 3.829, "c": 3.831}, "sites": [["Rh", "1a", 0, 0, 0], ["Pt", "2e", 0, 0.5, 0.5], ["Cu", "1c", 0.5, 0.5, 0]], "relaxed_in": "r²SCAN", "before_relaxation": {"source": "a calculated one from the Alexandria database", "space_group": "P4/mmm", "cell": {"a": 3.864, "c": 3.883}, "sites": [["Rh", "1a", 0, 0, 0], ["Pt", "2e", 0, 0.5, 0.5], ["Cu", "1c", 0.5, 0.5, 0]]}}, "values": {"formation_energy_eV_per_atom": -0.081, "energy_above_hull_meV_per_atom": 40, "cohesive_energy_eV_per_atom": 5.25, "band_gap_eV": 0.0, "states_at_fermi_level_per_eV_per_atom": 0.79, "unenhanced_sommerfeld_coefficient_mJ_per_K2_per_mol_of_atoms": 1.86, "density_g_per_cm3": 16.46, "volume_Å3_per_atom": 14.04, "magnetic_order": "none", "formation_energy_with_spin_orbit_eV_per_atom": -0.077, "band_gap_with_spin_orbit_eV": 0.0, "states_at_fermi_level_with_spin_orbit_per_eV_per_atom": 0.85, "dimensions_of_bonding": 3, "is_polar": false, "nearest_neighbours_Å": {"Pt–Pt": 2.71, "Rh–Cu": 2.71}, "neighbours": {"Rh": "4 Cu at 2.71 Å and 8 Pt at 2.71 Å [cuboctahedron]", "Pt": "4 Pt at 2.71 Å, 4 Rh at 2.71 Å and 4 Cu at 2.71 Å [cuboctahedron]", "Cu": "4 Rh at 2.71 Å and 8 Pt at 2.71 Å [cuboctahedron]"}, "shortest_distances_of_other_pairs_Å": {"Rh–Rh": 3.83, "Cu–Cu": 3.83}, "lowest_mixture_of_other_formulas": [{"formula": "Pt3Cu", "space_group": "Cmmm", "share_of_atoms": 0.438, "formation_energy_eV_per_atom": -0.141, "structure_is_from": "Alexandria"}, {"formula": "PtCu", "space_group": "R-3m", "share_of_atoms": 0.281, "formation_energy_eV_per_atom": -0.184, "structure_is_from": "the Materials Project"}, {"formula": "Rh8Pt", "space_group": "I4/mmm", "share_of_atoms": 0.281, "formation_energy_eV_per_atom": -0.012, "structure_is_from": "Alexandria"}], "energy_above_that_mixture_meV_per_atom": 36}, "notes_on_the_results": {"notes": ["The crystal lies 40 meV per atom above another structure of this formula, one from Alexandria in space group Cmmm. That structure has a formation energy of −0.120 eV per atom and 14.0 Å³ per atom, and is listed with 4 atoms in its primitive cell. On its own mesh of k-points, that structure's gap is zero in r²SCAN.", "No lower state came from starting with parallel or opposed spins."]}, "run_times": {"relaxation_and_ground_state": ["The learned potential PET-MAD, first guess at the structure, which DFT may not use (4 atoms): 13 s on 4 vCPUs (AMD EPYC).", "r²SCAN single point, 10 runs: from 7 s (4 atoms, 150 k-points, spin-polarised) to 46 s (8 atoms, 384 k-points, spin-polarised, light settings) on 4 vCPUs (Intel Xeon), summing to 2.6 min.", "r²SCAN relaxation (4 atoms, 640 k-points, 4 steps): 11 s on 4 vCPUs (Intel Xeon).", "r²SCAN relaxation (4 atoms, 3,456 k-points, 4 steps): 15 s on 16 vCPUs (Intel Xeon).", "r²SCAN single point with band energies (4 atoms, 700 k-points, bands at 322 k-points): 12 s on 4 vCPUs (Intel Xeon).", "r²SCAN single point with density of states (4 atoms, 2,662 k-points): 33 s on 4 vCPUs (Intel Xeon).", "r²SCAN+SOC single point with density of states (4 atoms, 2,662 k-points): 18 s on 16 vCPUs (Intel Xeon).", "Together these used 24 vCPU-minutes."]}}